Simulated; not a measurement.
{"formula": "Sr2Pt2Al", "space_group": "Fdd2", "property": "relaxed structure and formation energy", "method": {"name": "r²SCAN", "program": "our DFT code", "known_error": "On alloys and other crystals with few anions or none in our tests, it missed measured formation enthalpies by 0.05 eV per atom and volumes by 1.5% on average. Its competing phases and elements may have used any of our builds. Put on one zero, their energies agreed within 0.13 meV per atom in nine of ten, but about one magnetic run in fifty ended in another state."}, "notes": ["A learned potential took the relaxation's first steps, and DFT finished it. No distortion of lower symmetry was looked for, except any that an order of spins or orbitals brings, so the crystal may be unstable against one.", "The values with spin–orbit coupling rest on a further run, with no atom moved. All the others leave it out. In our tests on six compounds, our DFT code and VASP differed by 0.01 eV per atom on average in the coupling's effect on the formation energy.", "The hull is built from a list of measured and predicted phases of these elements, in the same method. Most of those were relaxed by a learned potential and then loosely by DFT, which in a few left the potential's cell as it was.", "In our tests the cohesive energies of 22 transition metals missed by 0.4 eV per atom on average, and a compound carries its elements' errors in proportion.", "The states at the Fermi level are averaged over about 0.1 eV.", "The formation energy is relative to fcc Sr (ferromagnetic in r²SCAN, unlike the real metal; the moments lower that metal by about 8 meV per Sr atom), fcc Pt and fcc Al."], "values": {"formation_energy_eV_per_atom": -0.955, "energy_above_hull_meV_per_atom": 15, "cohesive_energy_eV_per_atom": 4.66, "band_gap_eV": 0.0, "states_at_fermi_level_per_eV_per_atom": 0.46, "unenhanced_sommerfeld_coefficient_mJ_per_K2_per_mol_of_atoms": 1.09, "density_g_per_cm3": 8.17, "volume_Å3_per_atom": 24.09, "magnetic_order": "none", "formation_energy_with_spin_orbit_eV_per_atom": -0.925, "band_gap_with_spin_orbit_eV": 0.0, "states_at_fermi_level_with_spin_orbit_per_eV_per_atom": 0.46, "dimensions_of_bonding": 3, "is_polar": true, "nearest_neighbours_Å": {"Pt–Al": 2.53, "Sr–Pt": 3.13}, "neighbours": {"Sr": "6 Pt at 3.13 to 3.30 Å, 4 Al at 3.36 to 3.73 Å and 5 Sr (3 at 3.77 and 2 at 3.80 Å)", "Pt": "2 Al at 2.53 and 2.54 Å (152° apart), 2 Pt at 2.97 Å and 6 Sr at 3.13 to 3.30 Å", "Al": "4 Pt (2 at 2.53 and 2 at 2.54 Å) and 8 Sr at 3.36 to 3.73 Å [icosahedron]"}, "lowest_mixture_of_other_formulas": [{"formula": "Sr3Pt3Al2", "space_group": "Pnma", "share_of_atoms": 0.8, "formation_energy_eV_per_atom": -0.96, "structure_is_by_analogy": true}, {"formula": "SrPt", "space_group": "P6_3/mmc", "share_of_atoms": 0.2, "formation_energy_eV_per_atom": -0.902, "structure_is_by_analogy": true}], "energy_above_that_mixture_meV_per_atom": -7}, "structure": {"cell": {"a": 10.242, "b": 15.69, "c": 5.997}, "sites": [["Sr", "16b", 0.082, 0.2006, 0], ["Pt", "16b", 0.0906, 0.1281, 0.494], ["Al", "8a", 0, 0, 0.286]], "relaxed_in": "r²SCAN", "before_relaxation": {"source": "a guess, made by putting other elements into another crystal's structure, and relaxing or resizing it with learned potentials", "space_group": "Fdd2", "cell": {"a": 10.229, "b": 15.609, "c": 6.008}, "sites": [["Sr", "16b", 0.0811, 0.2011, 0], ["Pt", "16b", 0.0891, 0.1282, 0.4933], ["Al", "8a", 0, 0, 0.2822]]}}, "notes_on_the_results": {"notes": ["The crystal lies 15 meV per atom above another structure of this formula, one built by analogy with a form of Sr₂Pt₂In, in space group C2/c. That structure has a formation energy of −0.971 eV per atom and 23.8 Å³ per atom, and is listed with 10 atoms in its primitive cell. On its own mesh of k-points, that structure's gap is zero in r²SCAN.", "The relaxed crystal is itself among the listed phases, one built by analogy with a form of Sr₂Pd₂Al.", "No lower state came from starting with parallel spins."]}, "run_times": {"relaxation_and_ground_state": ["The learned potential PET-MAD, first guess at the structure, which DFT may not use (10 atoms): 11 s on 4 vCPUs (AMD EPYC).", "Our DFT code, r²SCAN single point, 4 runs (10 atoms): from 9 s (135 k-points, light settings) to 29 s (135 k-points, spin-polarised, light settings) on 4 vCPUs (AMD EPYC), summing to 87 s.", "Our DFT code, r²SCAN single point (10 atoms, 448 k-points): 12 s on 16 vCPUs (AMD EPYC).", "Our DFT code, r²SCAN relaxation (10 atoms, 192 k-points, 4 steps): 16 s on 16 vCPUs (AMD EPYC).", "Our DFT code, r²SCAN single point with band energies (10 atoms, 192 k-points, bands at 198 k-points): 19 s on 16 vCPUs (AMD EPYC).", "Our DFT code, r²SCAN single point with density of states (10 atoms, 81 k-points, 648-point k-mesh for the density of states): 16 s on 16 vCPUs (AMD EPYC).", "Our DFT code, r²SCAN+SOC single point with density of states (10 atoms, 81 k-points, 648-point k-mesh for the density of states): 39 s on 16 vCPUs (AMD EPYC).", "Together these used 34 vCPU-minutes."]}}